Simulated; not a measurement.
{"formula": "Ag3BiF6", "space_group": "P2_1/c", "property": "spin–orbit splittings at the band edges", "method": {"name": "r²SCAN with spin–orbit coupling", "program": "dft", "known_error": "In our tests on 11 semiconductors with no atom heavier than tellurium, r²SCAN's split-off energies were typically 5% under the measured ones (in Carrier and Wei, arXiv:cond-mat/0403409), while its gaps are usually too narrow, and its spin splittings have had only one test against measurement (Sakano et al., arXiv:1205.3005)."}, "notes": ["The bands, and so the gap, were made self-consistent with spin–orbit coupling, with no atom moved.", "The crystal has an inversion, which with time reversal keeps every level twofold, so no band's spins are split.", "Coordinates of k are in the reciprocal axes of the conventional cell.", "The remaining notes are on the crystal's structure and ground state.", "r²SCAN puts Cu's and Ag's filled d levels too high, so such a compound's gap is typically 1 to 2 eV too narrow, and can close.", "With spin–orbit coupling a gap in r²SCAN is usually too narrow, so it needn't be nearer the real one than the gap without."], "structure": {"cell": {"a": 5.985, "b": 6.284, "c": 9.808, "beta": 120.28}, "sites": [["Ag", "2a", 0, 0, 0], ["Ag", "4e", 0.1993, 0.076, 0.7382], ["Bi", "2d", 0.5, 0, 0.5], ["F", "4e", 0.1308, 0.1731, 0.4415], ["F", "4e", 0.2355, 0.7141, 0.4044], ["F", "4e", 0.4152, 0.0912, 0.2545]], "relaxed_in": "r²SCAN", "starting_structure": "a calculated one from the Alexandria database"}, "values": {"r²SCAN_gap_without_the_coupling_eV": 2.63, "r²SCAN_gap_with_the_coupling_eV": 2.49, "valence_top_at": "zone-boundary point k = (0.5, 0.5, −0.5)", "conduction_bottom_at": "near k = (0.33, 0, 0.08)", "valence_spin_splitting_meV": 0, "valence_spin_splitting_coefficient_α_eV_Å": 0, "conduction_spin_splitting_meV": 0, "conduction_spin_splitting_coefficient_α_eV_Å": 0}, "ground_state": {"method": "r²SCAN", "program": "dft", "energy_above_hull_meV_per_atom": 55, "magnetic_order": "none"}, "notes_on_the_results": {"notes": ["Without the coupling, neither edge is a threefold level that lies clear of the other bands, so no split-off energy is given."]}, "run_times": {"this_property": ["r²SCAN+SOC single point with band energies (20 atoms, 36 k-points, with a search for the band edges over many further k-points): 17 s on 16 vCPUs (AMD EPYC)."]}}